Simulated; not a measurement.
{"formula": "Rb2SiOS2", "space_group": "C2/m", "property": "effective masses", "method": {"name": "r²SCAN+rVV10 without spin–orbit coupling or phonons, as the bare bands' conductivity masses, averaged over each edge's carriers at 300 K", "program": "The DFT code and BoltzTraP2 26.3.1", "known_error": "We have no test on bands as narrow as its holes', whose masses depend strongly on the functional, and whose real carriers often hop as small polarons, while in our tests the electrons' masses of 12 semiconductors were 8% off HSE06's."}, "notes": ["A carrier's mass is the harmonic mean over directions.", "The distance to the next band is the least at one k-point, among the states within 0.1 eV of the edge.", "Coordinates of k are in the reciprocal axes of the conventional cell.", "The remaining notes are on the crystal's structure and ground state.", "The gap in r²SCAN+rVV10 is typically 20 to 30% too narrow, by our tests."], "structure": {"cell": {"a": 13.366, "b": 6.597, "c": 9.379, "beta": 129.75}, "sites": [["Rb", "4i", 0.0683, 0, 0.3239], ["Rb", "4i", 0.2966, 0, 0.1956], ["Si", "4i", 0.3976, 0, 0.8409], ["O", "4g", 0, 0.3188, 0], ["S", "4i", 0.2177, 0, 0.7775], ["S", "4i", 0.3928, 0, 0.6161]], "relaxed_in": "r²SCAN+rVV10", "starting_structure": "a calculated one, made by putting other elements into a structure from the Materials Project or the Crystallography Open Database and relaxing it with the learned potential PET-OMat"}, "values": {"electron_mass_mₑ": 0.4, "electron_masses_by_direction_mₑ": {"at 7° from a": 0.34, "at 7° from the normal to the ab plane": 0.39, "along b": 0.49}, "electron_density_of_states_mass_mₑ": 0.39, "effective_density_of_conduction_states_at_300_K_per_cm3": 6.2e+18, "conduction_bottom_at": "Γ", "distance_to_the_next_conduction_band_eV": 0.97, "hole_mass_mₑ": 7.7, "hole_masses_by_direction_mₑ": {"at 11° from a": 5.1, "along b": 9.6, "at 11° from the normal to the ab plane": 11}, "hole_density_of_states_mass_mₑ": 11, "effective_density_of_valence_states_at_300_K_per_cm3": 9.4e+20, "valence_top_at": "zone-boundary point k = (1, 0, −0.5)", "distance_to_the_next_valence_band_eV": 0.0}, "ground_state": {"method": "r²SCAN+rVV10", "program": "dft", "energy_above_hull_meV_per_atom": 50, "magnetic_order": "none"}, "run_times": {"this_property": ["r²SCAN+rVV10 single point with band energies, 6 runs (12 atoms, 36 k-points): from 7 s (bands at 55 k-points) to 14 s (bands at 320 k-points) on 16 vCPUs (AMD EPYC), summing to 62 s.", "BoltzTraP2, band interpolation and Boltzmann transport (12 atoms, 6 bands, 623 irreducible k-points): 28 s on 4 vCPUs (AMD EPYC).", "Together these used 18 vCPU-minutes."]}}